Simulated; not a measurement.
{"formula": "CaRhIrP2", "space_group": "P3_221", "property": "elastic stiffness", "method": {"name": "r²SCAN, from the stresses under strains of about 1% with the atoms relaxed, at 0 K", "program": "dft", "known_error": "In our tests of r²SCAN on semiconductors and insulators without moments, the bulk modulus was typically 6% from the measured one (167 crystals), and the shear modulus 4%, mostly too high (57). The strained cells have tetrahedra with Blöchl's correction."}, "notes": ["The constants are the independent ones, in Voigt's notation, with x along a and y in the plane of a and b.", "The first three moduli are a polycrystal's, as Hill's means of Reuss's and Voigt's bounds, and they give the sound speeds and the Debye temperature. The hydrostatic bulk modulus is a single crystal's, in the limit of zero pressure. The minimum conductivity is Cahill's estimate of what vibrations alone would carry in the same solid fully disordered, at high temperature, and isn't the crystal's.", "An elastically stable crystal can still have unstable vibrations.", "The values leave out spin–orbit coupling."], "caution": "The crystal's structure or ground state is in some doubt; see the notes after the results.", "values": {"bulk_modulus_GPa": 142, "shear_modulus_GPa": 53.6, "young_modulus_GPa": 143, "poisson_ratio": 0.33, "elastically_stable": true, "elastic_constants_GPa": {"C11": 198, "C12": 117, "C13": 105, "C33": 230, "C44": 67.6, "C14": 2.2}, "density_g_per_cm3": 7.44, "hydrostatic_bulk_modulus_GPa": 142, "bulk_modulus_bounds_GPa": [142, 142], "shear_modulus_bounds_GPa": [52.1, 55.0], "universal_anisotropy_index": 0.29, "bulk_over_shear_modulus": 2.66, "young_moduli_along_x_y_z_GPa": [118, 118, 160], "linear_compressibilities_along_x_y_z_per_TPa": [2.48, 2.48, 2.07], "longitudinal_sound_speed_km_per_s": 5.36, "transverse_sound_speed_km_per_s": 2.68, "mean_sound_speed_km_per_s": 3.01, "debye_temperature_K": 344, "minimum_lattice_thermal_conductivity_W_per_m_K": 0.88}, "structure": {"cell": {"a": 6.625, "c": 6.993}, "sites": [["Ca", "3a", 0.3963, 0, "2/3"], ["Rh", "3a", 0.8661, 0, "2/3"], ["Ir", "3b", 0.4814, 0, "1/6"], ["P", "6c", 0.1146, 0.7758, 0.0419]], "relaxed_in": "r²SCAN", "starting_structure": "a calculated one, made by putting other elements into a structure from the Materials Project or the Crystallography Open Database and relaxing it with the learned potential PET-OMat"}, "ground_state": {"method": "r²SCAN", "program": "dft", "energy_above_hull_meV_per_atom": 0, "magnetic_order": "none"}, "notes_on_the_results": {"notes": ["The remaining notes are on the crystal's structure and ground state.", "In r²SCAN, a gap as narrow as this crystal's is often half the real one, or less."]}, "run_times": {"this_property": ["r²SCAN relaxation in a fixed cell for the elastic constants, 4 runs (15 atoms, 10×10×10 k-mesh): from 54 s to 1.8 min (both of those: 5 steps) on 16 vCPUs (AMD EPYC), summing to 6.0 min."]}}